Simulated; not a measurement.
{"formula": "PbO2", "space_group": "Pa-3", "property": "electron–phonon coupling and superconductivity", "method": {"name": "An attempt at harmonic phonons and their coupling to the electrons by linear response in PBEsol, with spin–orbit coupling", "program": "dft", "known_error": "In our tests on 11 heavy superconductors it gave 0.4 to 3.4 times the measured transition temperatures, and typically 0.8 times."}, "notes": ["The second relaxation has no spin–orbit coupling.", "It's in PBEsol since the DFT code's linear response in r²SCAN doesn't take spin–orbit coupling."], "caution": "The crystal's structure or ground state is in some doubt; see the notes after the results.", "structure": {"cell": {"a": 5.367}, "sites": [["Pb", "4a", 0, 0, 0], ["O", "8c", 0.3369, 0.3369, 0.3369]], "relaxed_in": "r²SCAN", "starting_structure": "a calculated one from the Materials Cloud three-dimensional crystals database, as copied in the data set Massive Atomic Diversity"}, "values": {"electron_phonon_coupling_lambda": null, "superconducting_temperature_K": null}, "ground_state": {"method": "r²SCAN", "program": "dft", "energy_above_hull_meV_per_atom": 35, "magnetic_order": "none"}, "notes_on_the_results": {"notes": ["No value is given. In PBEsol it has an imaginary harmonic phonon, of 3.8i meV at Γ, but the energy's curvature along that mode is only −0.094 eV/Å². That is small enough to be an error of the meshes or the functional. Over the three modes of that frequency, O has 94% of the atoms' mean square displacement. Of the mean square motion between O and its nearest neighbours (Pb), 1% is along the bonds and the rest across them. The run stops at the first phonon past about 2.5i meV, so any that it hadn't reached may be more strongly imaginary. No larger mesh was tried, by our limits on a calculation's memory and time. For the linear response, the crystal was first relaxed again in PBEsol, where its volume is 0.5% larger.", "The remaining notes are on the crystal's structure and ground state.", "The crystal lies 35 meV per atom above another structure of this formula, a measured one (COD 9014175) in space group P4_2/mnm.", "The ground state's bands, in r²SCAN, touch or overlap only slightly, and that functional can close a real gap."]}, "run_times": {"this_property": ["PBEsol single point, 2 runs (12 atoms): 5 s (54 k-points) and 8 s (9×9×9 k-mesh) on 4 vCPUs (AMD EPYC).", "PBEsol relaxation (12 atoms, 250 k-points, 7 steps): 11 s on 4 vCPUs (AMD EPYC).", "PBEsol+SOC DFPT electron–phonon coupling with its ground state, Boltzmann resistivity and Eliashberg equations, stopped early after an imaginary phonon (12 atoms, 6×6×6 k-mesh, 3×3×3 q-mesh): 3.3 min on 60 vCPUs (Intel Xeon).", "Together these used 3.3 vCPU-hours."]}}